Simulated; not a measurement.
{"formula": "K2MnV2O7", "space_group": "P-42_1m", "property": "piezoelectric response", "method": {"name": "r²SCAN+U (U = 1.7 eV on Mn and 1 eV on V), from the Berry phases and stresses of strained cells, the Born charges and the vibrations at Γ, at 0 K, with those charges from Berry phases, and with the electronic permittivity in HSE06, in its magnetic order", "program": "dft", "known_error": "In our tests of r²SCAN on three crystals like wurtzite, d₃₃ was 2 to 20% from the measured one, and a soft crystal's coefficients, or those whose electrons' and atoms' parts largely cancel, can be much further off; none of those tests was on a magnet."}, "notes": ["Perturbation theory here doesn't take r²SCAN with spin, so the electronic permittivity, on which k² and g rest in part, is HSE06's. In our tests HSE06's electronic permittivity was 5% below the measured one in MnO, and 7 to 25% below PBEsol+U's in four oxides.", "The coefficients are the independent ones of one domain, in Voigt's notation, with x along a and y in the plane of a and b. e is for a held strain, and d for a free crystal. Both change sign in the inverted crystal.", "The remaining notes are on the crystal's structure and ground state.", "In our tests on oxides of divalent Mn or Ni, the gap in r²SCAN with a U was mostly too narrow, by up to 1.8 eV.", "r²SCAN+U can choose the wrong magnetic order, or give one to a crystal that really has none."], "structure": {"cell": {"a": 8.607, "c": 5.527}, "sites": [["K", "4e", 0.1612, 0.6612, 0.4904], ["Mn", "2a", 0, 0, 0], ["V", "4e", 0.3597, 0.8597, 0.0566], ["O", "2c", 0, 0.5, 0.8401], ["O", "4e", 0.3549, 0.8549, 0.7582], ["O", "8f", 0.0877, 0.1852, 0.8215]], "relaxed_in": "r²SCAN+U (U = 1.7 eV on Mn and 1 eV on V)", "starting_structure": "a calculated one from the Materials Project"}, "values": {"largest_longitudinal_e_C_per_m2": 0.04, "largest_longitudinal_d_pC_per_N": 0.7, "largest_shear_d_pC_per_N": 5.6, "size_of_hydrostatic_d_pC_per_N": 0.0, "largest_longitudinal_g_mV_m_per_N": 12.4, "largest_thickness_coupling_k2_percent": 0.1, "largest_shear_thickness_coupling_k2_percent": 0.3, "largest_clamped_film_e31f_C_per_m2": 0.13, "largest_harvesting_figure_GPa": 0.33, "e_C_per_m2": {"e14": 0.01, "e36": -0.13}, "d_pC_per_N": {"d14": 0.9, "d36": -5.6}, "elastic_constants_GPa": {"C11": 73.5, "C12": 39.6, "C13": 26.1, "C33": 42.5, "C44": 15.1, "C66": 22.2}}, "ground_state": {"method": "r²SCAN+U", "program": "dft", "energy_above_hull_meV_per_atom": 0, "magnetic_order": "antiferromagnetic"}, "notes_on_the_results": {"notes": ["The longitudinal e is largest in size along (x, y, z) = (0.58, 0.58, 0.58), at −0.04 C/m². Of that, +0.10 comes from the electrons with the atoms held, and −0.14 from the atoms' shifts, to which the vibration at 824 cm⁻¹ (65% O and 35% V, by kinetic energy) gives −0.14.", "A plate's most nearly longitudinal thickness vibration has a coupling k² of up to 0.1%, with the plate's normal along (x, y, z) = (0.52, 0.52, 0.69). Along it, the static permittivity with the cell held is 6.4, and the stiffness against stretching is 60 GPa. A shear thickness vibration's k² is up to 0.3%, with the normal along (x, y, z) = (0.65, 0.00, 0.76). Its motion is along (x, y, z) = (0.00, 1.00, 0.00), with an e of 0.05 C/m² in size and a stiffness at zero field of 18.1 GPa. The static permittivity along that normal is 6.2.", "In a film that its substrate holds in the plane, the transverse coefficient e₃₁,f, which is the charge on its faces for a stretch in the plane, is up to 0.13 C/m² in size, with the film's normal along c. With that normal, e₃₁,f is −0.13 C/m² for a stretch along (x, y, z) = (0.71, 0.71, 0.00), against +0.13 for one across that. Of the −0.13, +0.06 comes from the electrons with the atoms held, and −0.19 from the atoms' shifts, to which the vibration at 186 cm⁻¹ (66% K, 14% O and 11% V, by kinetic energy) gives −0.15. The harvesting figure e₃₁,f²/ε is up to 0.33 GPa, with the normal along c, where the film's relative permittivity is 5.4.", "In size, the largest longitudinal d is 0.7 pC/N, along (x, y, z) = (0.58, 0.58, 0.58). The largest voltage coefficient g of a plate with electrodes on its faces, which is d over the free crystal's permittivity, both along its normal, is 12.4 mV m/N, along (x, y, z) = (0.56, 0.56, 0.61). The largest shear coefficient of any cut is 5.6 pC/N in size, with the field along c, and the shear in the plane normal to the field. The crystal isn't polar, so an equal pressure on all sides gives no polarisation.", "For comparison, the crystal was relaxed again and calculated wholly in PBEsol, with a U of 3.9 eV on Mn and 2.4 eV on V. Its volume there is 0.1% smaller. Its gap on the k-mesh is then 2.62 eV. That gives a largest longitudinal e of 0.02 C/m² and d of 0.1 pC/N. That relaxation, and any run in PBEsol with phonons or Berry phases, count in this record's times, but not in its values."]}, "run_times": {"this_property": ["r²SCAN+U finite-difference Γ-point phonons with their ground state (24 atoms, 54 k-points, spin-polarised): 28 s on one H100 GPU.", "r²SCAN+U single point with Berry-phase polarisation, 24 runs (24 atoms, 96 k-points, spin-polarised): 46 s to 5.5 min each on 4 vCPUs, summing to 58 min.", "r²SCAN+U single point with Berry-phase polarisation, 5 runs (24 atoms, 45 k-points, spin-polarised): 17 to 39 s each on 16 vCPUs, summing to 2.1 min.", "HSE06 single point (24 atoms, 12 k-points, spin-polarised): 30 s on 16 vCPUs (AMD EPYC).", "HSE06 DFPT permittivity and Born charges with their ground state (24 atoms, 12 k-points, further k-points of its own for the field's response, spin-polarised): 4.1 min on 32 vCPUs (AMD EPYC).", "PBEsol+U single point, 2 runs (24 atoms, spin-polarised): 16 s (24 k-points) and 42 s (90 k-points) on 4 vCPUs (Intel Xeon 6975P-C).", "PBEsol+U relaxation (24 atoms, 24 k-points, spin-polarised, 5 steps): 21 s on 4 vCPUs (AMD EPYC 9R45).", "PBEsol+U single point with band energies, 2 runs (24 atoms, 90 k-points, spin-polarised): 46 s (bands at 27 k-points) and 66 s (bands at 16 k-points) on 4 vCPUs.", "PBEsol+U DFPT Γ-point phonons, permittivity and Born charges with their ground state (24 atoms, 54 k-points, further k-points of its own for the field's response, spin-polarised): 3.3 min on 16 vCPUs (AMD EPYC).", "PBEsol+U single point with Berry-phase polarisation, 3 runs (24 atoms, 45 k-points, spin-polarised): 50 to 75 s each on 4 vCPUs (Intel Xeon), summing to 3.3 min.", "PBEsol+U single point with Berry-phase polarisation, 2 runs (24 atoms, 45 k-points, spin-polarised): 16 to 18 s each on 16 vCPUs (AMD EPYC).", "Together these used 8.2 vCPU-hours and 28 s of an H100."]}}